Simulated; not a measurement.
{"formula": "Ba2LaInSe4", "space_group": "P2/m", "property": "Bader charges", "method": {"name": "r²SCAN+rVV10, with Bader's analysis of the density", "program": "our DFT code", "known_error": "In our tests on over 100 crystals, our DFT code's and VASP's mean charges of an element differed by 0.01 e in the median, and by about 0.3 e at most, in perchlorates, where our DFT code's match a calculation with all the electrons."}, "notes": ["Sites are numbered by element in the order of the structure's list, and are given only where an element's atoms differ by 0.05 e or more.", "A Bader charge is not an oxidation state: in a salt it's usually smaller, and in an alloy it also counts how the atoms share the space.", "Our own script averages the atoms' charges, and gives any maximum of the density on a bond between two like atoms of a non-metal or metalloid to those atoms."], "caution": "The crystal's structure or ground state is in some doubt; see the notes after the results.", "structure": {"cell": {"a": 7.658, "b": 4.544, "c": 8.048, "beta": 108.99}, "sites": [["Ba", "1a", 0, 0, 0], ["Ba", "1f", 0, 0.5, 0.5], ["La", "1e", 0.5, 0.5, 0], ["In", "1g", 0.5, 0, 0.5], ["Se", "2m", 0.2703, 0, 0.7685], ["Se", "2n", 0.264, 0.5, 0.2341]], "relaxed_in": "r²SCAN+rVV10", "starting_structure": "a calculated one from the Alexandria database"}, "values": {"mean_charges_e": {"Ba": 1.43, "La": 1.83, "In": 0.57, "Se": -1.32}, "charges_of_unlike_sites_e": {"Ba1": 1.39, "Ba2": 1.47}, "mean_basin_volumes_Å3": {"Ba": 28.1, "La": 23.3, "In": 29.2, "Se": 39.0}}, "ground_state": {"method": "r²SCAN+rVV10", "program": "our DFT code", "energy_above_hull_meV_per_atom": 115, "magnetic_order": "none"}, "notes_on_the_results": {"notes": ["The remaining notes are on the crystal's structure and ground state.", "In r²SCAN+rVV10, a gap as narrow as this crystal's is often half the real one, or less."]}, "run_times": {"this_property": ["Our DFT code, r²SCAN+rVV10 single point with Bader charges (8 atoms, 144 k-points): 32 s on 4 vCPUs (AMD EPYC)."]}}